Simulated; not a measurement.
{"formula": "AgBiO3", "space_group": "R-3", "property": "Seebeck coefficient against doping and temperature", "of": {"carriers": "holes"}, "method": {"name": "Boltzmann equation at a constant relaxation time, on HSE06's bands with spin–orbit coupling, as our own script fitted them to its levels and r²SCAN's", "program": "The DFT code and BoltzTraP2 26.3.1", "known_error": "In our tests on five undoped semimetals at 300 K, it had the wrong sign in two, and missed the measured coefficients by 8 to 79 μV/K, while it gave another, Fe₂VAl, a false gap of about 1 eV. In later tests with the DFT code on ScAs and WSi₂, whose bands overlap by over 1 eV, it had the right signs, and missed their small coefficients by up to 7 μV/K. In our tests on 16 doped crystals with gaps under 1 eV in r²SCAN, it missed 66 measured coefficients by 20 μV/K in the median, and nine in ten by under 70."}, "notes": ["BoltzTraP2 interpolated the bands from 309 k-points that symmetry leaves distinct, and misses further points near the edges by about 3 meV.", "Each mass is that of one parabolic band with as many holes and the same conductivity or Seebeck coefficient. Those are of the holes alone, and count the undoped crystal's own among them.", "The values without an axis are for grains of all orientations side by side.", "While one sign of carrier conducts, the coefficient depends on how the relaxation time changes with energy, and not on its length. The second set of values has scattering in proportion to the density of states, which in doped crystals missed measurements by more, nearly always falling short, and sometimes had the wrong sign. Among undoped semimetals it had the measured sign in CoSi, NbP, NbAs, TaAs and ScAs, but on r²SCAN's bands not in Fe₂VAl.", "Doping only moves the Fermi level in the static crystal's bands, which is crude at 10²¹ per cm³. Phonon drag and polarons are left out, and whether the crystal can be so doped or so heated isn't calculated.", "The remaining notes are on the crystal's structure and ground state.", "r²SCAN puts Cu's and Ag's filled d levels too high, so such a compound's gap is typically 0.8 to 1.5 eV too narrow, and can close."], "caution": "Some of these results are doubtful; see the notes after them.", "structure": {"cell": {"a": 5.682, "c": 15.803}, "sites": [["Ag", "6c", 0, 0, 0.1319], ["Bi", "6c", 0, 0, 0.3425], ["O", "18f", 0.015, 0.3862, 0.925]], "relaxed_in": "r²SCAN", "starting_structure": "a measured one from the Crystallography Open Database"}, "values": {"net_doping_per_cm3": [1e+18, 1e+19, 1e+20, 1e+21], "seebeck_coefficient_microvolt_per_K": {"300 K": [-40, -30, 88, 197], "600 K": [-53, -51, -20, 150], "900 K": [-65, -64, -53, 78]}, "seebeck_coefficient_with_scattering_by_density_of_states_microvolt_per_K": {"300 K": [-40, -45, -71, -153], "600 K": [-31, -33, -46, -105], "900 K": [-31, -32, -39, -82]}, "seebeck_coefficient_by_axis_microvolt_per_K": {"a": {"300 K": [-53, -49, 31, 187], "600 K": [-61, -60, -45, 113], "900 K": [-71, -71, -66, 35]}, "c": {"300 K": [-8, 15, 178, 206], "600 K": [-34, -29, 33, 190], "900 K": [-49, -47, -23, 139]}}, "conductivity_over_relaxation_time_1e18_per_ohm_m_s": {"300 K": [2.6, 2.5, 2.2, 7.7], "600 K": [6.1, 5.9, 5.0, 6.9], "900 K": [10, 9.8, 8.6, 7.7]}, "conductivity_over_relaxation_time_by_axis_1e18_per_ohm_m_s": {"a": {"300 K": [2.8, 2.6, 2.1, 5.2], "600 K": [6.5, 6.3, 5.1, 5.3], "900 K": [11, 10, 9.0, 6.8]}, "c": {"300 K": [2.3, 2.2, 2.6, 13], "600 K": [5.3, 5.2, 4.7, 10], "900 K": [8.8, 8.7, 7.8, 9.6]}}, "undoped_seebeck_coefficient_microvolt_per_K": {"300 K": -41, "600 K": -53, "900 K": -65}, "undoped_seebeck_coefficient_with_scattering_by_density_of_states_microvolt_per_K": {"300 K": -40, "600 K": -31, "900 K": -31}, "undoped_seebeck_coefficient_by_axis_microvolt_per_K": {"a": {"300 K": -54, "600 K": -61, "900 K": -71}, "c": {"300 K": -10, "600 K": -34, "900 K": -49}}, "undoped_conductivity_over_relaxation_time_1e18_per_ohm_m_s": {"300 K": 2.7, "600 K": 6.1, "900 K": 10}, "undoped_conductivity_over_relaxation_time_by_axis_1e18_per_ohm_m_s": {"a": {"300 K": 2.8, "600 K": 6.6, "900 K": 11}, "c": {"300 K": 2.3, "600 K": 5.3, "900 K": 8.8}}, "undoped_carriers_of_each_sign_per_cm3": {"300 K": 1.6e+19, "600 K": 4.6e+19, "900 K": 9e+19}, "fermi_level_below_the_valence_band_top_eV": {"300 K": [-0.12, -0.11, -0.07, -0.01], "600 K": [-0.23, -0.23, -0.18, -0.07], "900 K": [-0.33, -0.33, -0.28, -0.14]}, "conductivity_mass_in_electron_masses": {"300 K": [3.7, 3.7, 3.7, 3.9], "600 K": [5.3, 5.3, 5.3, 5.5], "900 K": [6.9, 6.9, 6.9, 7.2]}, "seebeck_mass_in_electron_masses": {"300 K": [12, 12, 12, 11], "600 K": [7.9, 7.9, 7.8, 7.4], "900 K": [6.4, 6.4, 6.4, 6.2]}, "highest_power_factor_over_relaxation_time_1e10_W_per_m_K2_s": {"300 K": 30, "600 K": 16, "900 K": 4.7}, "doping_at_that_power_factor_per_cm3": {"300 K": 1e+21, "600 K": 1e+21, "900 K": 1e+21}, "seebeck_coefficient_at_that_power_factor_microvolt_per_K": {"300 K": 197, "600 K": 150, "900 K": 78}, "overlap_of_these_bands_eV": 0.01}, "ground_state": {"method": "r²SCAN", "program": "dft", "energy_above_hull_meV_per_atom": 61, "magnetic_order": "none"}, "notes_on_the_results": {"notes": ["The bands are r²SCAN's, corrected by a fit to HSE06's own levels at 55 k-points. Near the edges the fit misses a point that is left out of it by about 16 meV, on average.", "The bands have an overlap of 0.01 eV, against an overlap of 0.05 eV in r²SCAN with spin–orbit coupling. A narrow gap or an overlap can change much with the method, and these results with it. HSE06 was made self-consistent on a thin k-mesh, which can widen a narrow gap by about 0.05 eV.", "Within 0.3 eV of their top, the valence bands have maxima at a point near k = (0.44, −0.2, 0.64) (one valley), at Γ (one valley, 0.11 eV lower), at a point near k = (0.49, −0.43, 0.49) (6 valleys, 0.16 eV lower), at Γ (one valley, 0.18 eV lower) and further off at other points. Here k is in the reciprocal axes of the conventional cell. Near the valence band's top the fit misses one of HSE06's own levels by 46 meV, so a valley there may be only the fit's, and the holes' masses and coefficients may be well off. Valleys with a barrier of under 15 meV between them count as one.", "If the real crystal has a gap, even HSE06 may leave it too narrow or closed, since the structure was relaxed without one, which can move the bonds that set it.", "The undoped crystal's own electrons and holes change the coefficient by 10 μV/K or more up to 10²¹ per cm³ at 300 K, up to 10²¹ at 600 K and up to 10²¹ at 900 K, and the second set's often at heavier doping and lower temperature too. Those values, of which some even have their sign reversed, hang on the overlap, and on giving electrons and holes the same relaxation time.", "The undoped values hang on the overlap, and the coefficient above all on the assumption that electrons and holes have the same relaxation time.", "The highest power factor is sought among the dopings of 10¹⁷ to 10²¹ per cm³ that give the coefficient the carriers' own sign, and leave the Fermi level within 0.5 eV of the overlap. At 300, 600 and 900 K it is still rising at one of those limits. At 900 K its coefficient is under 100 μV/K in size, so the carriers' own conduction of heat would leave a poor thermoelectric."]}, "run_times": {"this_property": ["r²SCAN+SOC single point with band energies, 8 runs (10 atoms, 432 k-points): from 15 s (bands at 13 k-points) to 31 s (bands at 103 k-points) on 16 vCPUs, summing to 3.0 min.", "Gaussian-process model of a hybrid's correction to the bands, 4 runs: 2 to 3 s each on 4 vCPUs (Intel Xeon), summing to 9 s.", "HSE06+SOC single point with band energies, 3 runs (10 atoms, 3×3×3 k-mesh, light settings): from 4.9 min (bands at 15 k-points) to 5.2 min (bands at 19 k-points) on 16 vCPUs (AMD EPYC), summing to 15 min.", "BoltzTraP2, band interpolation and Boltzmann transport (10 atoms, 7 bands, 309 irreducible k-points): 28 s on 4 vCPUs (Intel Xeon).", "BoltzTraP2, band interpolation and search for valleys (10 atoms, 7 bands, 309 irreducible k-points): 20 s on 4 vCPUs (Intel Xeon).", "Together these used 4.9 vCPU-hours."]}}